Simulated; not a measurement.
{"formula": "TmSc2Cu", "space_group": "Pnma", "property": "Bader charges", "method": {"name": "r²SCAN, with Bader's analysis of the density", "program": "our DFT code", "known_error": "In our tests on ten compounds of lanthanides with 4f in the core, our DFT code's charge on the lanthanide was 0.03 to 0.08 e higher than VASP's, and no other element's differed by more."}, "notes": ["A Bader charge is not an oxidation state: in a salt it's usually smaller, and in an alloy it also counts how the atoms share the space.", "Our own script averages the atoms' charges, and gives any maximum of the density on a bond between two like atoms of a non-metal or metalloid to those atoms.", "Electrons between the atoms, as in an electride, count as an atom's unless the density has a maximum there.", "The remaining notes are on the crystal's structure and ground state.", "Tm is calculated as trivalent, with its 4f electrons held in the core, so their moment and levels are left out. Its PAW file is pslibrary's, regenerated with an added f projector that was set by agreement with VASP."], "caution": "Some of these results are doubtful; see the notes after them.", "values": {"mean_charges_e": {"Tm": null, "Sc": null, "Cu": -2.6}, "mean_basin_volumes_Å3": {"Tm": 21.7, "Sc": 16.4, "Cu": 32.0}, "electrons_outside_the_atoms_per_formula_unit": null}, "structure": {"cell": {"a": 6.404, "b": 9.226, "c": 6.071}, "sites": [["Tm", "4c", 0.01, 0.25, 0.1197], ["Sc", "8d", 0.19, 0.0567, 0.6965], ["Cu", "4c", 0.42, 0.25, 0.9458]], "relaxed_in": "r²SCAN", "starting_structure": "a calculated one from the Alexandria database"}, "ground_state": {"method": "r²SCAN", "program": "our DFT code", "energy_above_hull_meV_per_atom": 36, "magnetic_order_without_4f_moments": "none"}, "notes_on_the_results": {"notes": ["The density has maxima away from the nuclei, whose 0.38 electrons per formula unit belong to no atom.", "Some are so faint that a small change of the density could remove them. Tm has +0.90 e with them and about +0.77 without and Sc has +1.04 e with them and about +0.91 without, so these charges are not settled.", "The basins leave out 4% of the cell, where the density is under 0.001 electrons per bohr³ or belongs to no atom."]}, "run_times": {"this_property": ["Our DFT code, r²SCAN single point with Bader charges (16 atoms, 240 k-points): 36 s on 16 vCPUs (Intel Xeon)."]}}